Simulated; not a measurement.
{"formula": "TlBiS2", "space_group": "R-3m", "property": "the band gap as a Kohn–Sham gap plus an explicit derivative discontinuity", "method": {"name": "the GLLB-SC potential, starting from the crystal as relaxed in r²SCAN+rVV10", "program": "GPAW 26.7.0", "run_in": "GLLB-SC", "in_general": "Kuisma and colleagues' potential (2010) models exact exchange, and jumps when an electron is added. It runs self-consistently on the ground state's structure, in any antiferromagnetic order, without spin–orbit coupling. Against measured gaps (Tran and Blaha's list, 2017), at measured cells, ours err by 0.35 eV without bias for 29 common s–p semiconductors. They average 0.8 eV too high for 19 wide-gap insulators, and 0.9 too low for four copper(I) compounds. GPAW gives the levels and the discontinuity, and our own scripts find the band edges. Any check in JDFTx uses pseudopotentials from an atomic solver of our own, since it can't read GPAW's files."}, "values": {"band_gap_in_GLLB-SC_in_eV": 1.14, "excess_of_the_least_direct_gap_over_the_band_gap_in_GLLB-SC_in_eV": 0}, "structure": {"cell": {"a": 4.095, "c": 22.098}, "sites": [["Tl", "3a", 0, 0, 0], ["Bi", "3b", 0, 0, 0.5], ["S", "6c", 0, 0, 0.2376]], "relaxed_in": "r²SCAN+rVV10", "starting_structure": "a measured one from the Crystallography Open Database"}, "notes_on_the_results": {"notes": ["Band gap in GLLB-SC, by GPAW, on the structure that r²SCAN+rVV10 gave: 1.14 eV, direct, at Γ.", "The Kohn–Sham levels lie 0.80 eV apart, and the derivative discontinuity raises the empty ones by 0.34 eV.", "Band gap in r²SCAN+rVV10 itself, by our DFT code in the ground state: 0.60 eV, direct, at Γ."]}, "run_times": {"this_calculation": ["GPAW, GLLB-SC ground state and band-edge search (4 atoms, 196 k-points): 1.8 min on 16 vCPUs (AMD EPYC)."]}}